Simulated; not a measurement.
{"material": "amorphous SiO₂/largely crystalline HfO₂ with an oxide layer of Mg, at 10.9×10¹⁴ cations/cm²", "family": "thinner and thicker dipole layers between amorphous silica and largely crystalline hafnia", "design": {"dopant": "Mg", "codopant": null, "share": 50, "cations": 12}, "added_cations_1e14_per_cm2": {"Mg": 10.88}, "method": "Learned potentials made this structure. NEP89 quenched the two films, and PET-MAD relaxed them, and then, with every mass set to 25 u, melted the middle of the stack at 5000 K, held it at 3200 K for 4.5 ps, cooled it to 1400 K in 9 ps and then to 100 K, and relaxed it. r²SCAN at 500 eV (PAW, Γ point, dipole correction) then relaxed it for up to 12 steps, towards 0.12 eV/Å. Atoms tagged 0 stayed where the potentials put them, and those tagged 2 moved as one body. The undoped stacks' and crystalline oxides' values were calculated beforehand in the DFT code, with the same PAW files. A threshold shift is the vacuum step of a blank, which is the same stack with a layer of HfO₂, less this stack's. The blank's layer has as many cations as this one. What HSE06 adds to the blank is taken from a blank with eight. No cell was tested for whether bonds still join the silica to the hafnia.", "check_against_measurements": "At this dose the method failed its check. With La, Al and Y, mean shifts from the blank were 0.37 V off, where predicting no shift gives 0.29, though the three came out in the measured order. From the stack with no layer, which wasn't the check's zero, they were 0.20 V off. The measured values were interpolated or scaled from other doses, and the other elements and quantities are unchecked at this one. Measured with Mg alone, in other stacks: −0.2 V (Ritzenthaler et al., ICICDT 2015) and −0.5 V (Sato et al., VLSI Symposium 2008), both at unknown doses.", "limits": "There is no silicon channel, gate metal or fixed charge, and the layer was put at the interface by hand. The potentials have no explicit long-range electrostatics. PET-MAD's energies favour large dipoles more than r²SCAN's do, so it probably exaggerates differences between layers. The slab's free faces can set its gap. The melt's height is fixed by an assumed volume for each oxide, which the added thickness mostly repeats.", "note": "This is one small glass. Its step scatters from glass to glass by 0.6 to 1.2 V, depending on the layer, so only the mean of many is a prediction. A state's shares are as the DFT code divides it among the atoms, and another division would give other shares.", "zero_of_the_shifts": "The blank only adds HfO₂ to HfO₂, which should shift nothing, yet its vacuum step lies 0.41 ± 0.05 V from that of the stack with no layer, for an unknown cause. So the zero of these shifts is unsure by about that much, and those from the blank were mostly more negative than the measured ones.", "threshold_shift_of_all_cells_V": {"mean": -0.498, "standard_error": 0.091, "cells": 128, "mean_from_the_stack_with_no_layer": -0.088}, "r2SCAN": {"vacuum_step_hafnia_less_silica_eV": -0.696, "slab_gap_eV": 3.892, "highest_filled_state_shares": {"Si": 0.01, "O": 0.95, "Hf": 0.02, "Mg": 0.02}, "lowest_empty_state_shares": {"Si": 0.0, "O": 0.47, "Hf": 0.53, "Mg": 0.01}, "threshold_shift_V": -1.38, "largest_force_left_eV_per_angstrom": 0.084, "dopants": {"Mg": {"effective_coordination_number": 4.49, "oxygen_bond_angstrom": 2.07, "share_of_its_oxygens_on_Si": 0.48, "share_of_its_oxygens_on_Hf": 0.68}}, "Si_O_Si_bridges": 40, "oxygens_on_one_Si": 16, "O_O_bonds": 0}, "structure_from_the_learned_potentials": {"cell_angstrom": [10.5, 10.5, 29.0], "elements": "Si Si Si O O Si O Si O O O O O Si O Si O Si O O O Si O O Si O O O O O Si Si Si O Si Si O Si O O O O Si O Si O O O O O Si Si O O O Si Si O O O Si O O Si O O O O O O O O Hf O O O Hf O O O O O O O O O O O Hf Hf O O O O Hf O Hf Hf Hf Hf Hf O O O O Hf O Hf O Hf Hf O O O O Hf O O Hf O Hf Hf Hf O O Hf Hf O Hf Hf O O O O Hf O O O O O O O O O Mg O O Mg Mg O Mg Mg O O Mg Mg O O O Mg Mg O O Mg O Mg O Mg", "tags": "100000100111101010100010000011111100110000011010001111111110111101101000122212212212222111111221112121211212122211211122211221112212212111221221111111111111111111111111", "positions_angstrom": [[5.357, 8.43, 14.036], [4.351, 6.326, 9.018], [2.448, 8.462, 8.169], [2.838, 4.144, 6.329], [7.627, 9.33, 5.471], [5.653, 1.527, 7.918], [2.614, 1.392, 9.809], [7.677, 0.293, 6.166], [6.146, 0.677, 6.599], [5.116, 0.773, 9.24], [9.632, 6.879, 11.816], [3.926, 6.301, 10.61], [4.153, 7.562, 13.352], [7.079, 5.138, 6.271], [7.679, 9.962, 11.359], [1.261, 4.443, 6.579], [5.211, 4.742, 12.522], [0.442, 7.311, 6.52], [5.854, 9.754, 13.169], [1.574, 8.473, 6.786], [0.241, 3.421, 5.778], [9.214, 2.897, 6.094], [9.435, 4.557, 10.324], [8.537, 1.519, 5.435], [8.112, 7.9, 6.101], [5.745, 7.101, 8.86], [7.882, 7.853, 7.722], [10.353, 6.924, 7.97], [2.504, 2.107, 12.402], [9.192, 0.864, 9.856], [0.176, 7.535, 9.451], [9.178, 9.927, 10.732], [8.688, 5.674, 11.298], [0.835, 6.172, 10.112], [7.291, 6.694, 8.711], [4.309, 4.074, 7.007], [6.215, 1.642, 12.298], [0.55, 0.673, 16.639], [3.362, 9.729, 8.517], [4.557, 2.524, 7.32], [8.149, 4.062, 5.71], [8.451, 0.153, 7.583], [8.473, 1.536, 8.452], [9.501, 8.62, 9.79], [3.711, 0.165, 9.78], [7.405, 5.312, 7.863], [1.506, 8.464, 9.496], [3.285, 7.091, 8.083], [7.002, 2.208, 8.522], [9.685, 7.836, 5.667], [7.019, 0.267, 12.611], [2.53, 2.599, 10.855], [7.742, 6.447, 10.226], [2.564, 5.107, 12.481], [10.156, 9.539, 12.066], [10.352, 7.971, 12.821], [9.379, 1.504, 14.383], [1.161, 3.507, 10.691], [9.624, 7.653, 14.224], [4.376, 4.826, 8.442], [3.939, 4.936, 11.624], [0.852, 5.03, 14.622], [3.432, 4.531, 15.238], [0.462, 4.635, 9.726], [0.984, 4.418, 8.198], [3.713, 9.914, 11.186], [5.221, 1.953, 14.904], [9.368, 2.627, 7.692], [1.453, 7.738, 12.795], [7.318, 6.586, 5.537], [1.026, 5.926, 5.941], [5.529, 4.662, 6.082], [5.818, 10.118, 18.969], [3.839, 6.453, 21.743], [6.326, 1.207, 23.502], [3.839, 9.953, 21.744], [0.679, 6.441, 19.152], [6.368, 6.454, 21.545], [1.121, 6.449, 21.566], [6.543, 6.552, 17.951], [6.325, 4.704, 23.499], [3.526, 1.199, 23.562], [6.624, 4.773, 15.592], [8.766, 8.201, 23.565], [1.08, 4.7, 23.522], [6.326, 8.21, 23.495], [9.095, 2.946, 21.75], [0.05, 0.478, 15.058], [9.165, 10.098, 19.319], [7.44, 7.068, 19.801], [9.013, 5.583, 16.199], [4.105, 4.623, 17.698], [10.398, 2.262, 13.372], [6.368, 9.96, 21.541], [2.378, 6.45, 23.145], [9.695, 7.974, 19.907], [4.425, 6.331, 18.798], [5.066, 3.609, 15.975], [10.213, 1.198, 22.045], [0.416, 3.049, 19.117], [7.619, 9.951, 23.13], [5.401, 7.973, 19.844], [1.122, 9.951, 21.564], [2.566, 7.106, 19.082], [7.667, 0.944, 19.309], [2.377, 2.949, 23.145], [9.758, 0.15, 17.498], [10.21, 4.698, 22.048], [7.839, 5.154, 19.503], [7.618, 6.451, 23.132], [2.377, 9.95, 23.146], [9.095, 9.949, 21.748], [3.841, 2.22, 17.131], [8.977, 3.241, 18.117], [6.37, 2.949, 21.542], [4.33, 2.987, 19.051], [4.964, 1.239, 19.875], [10.274, 1.26, 19.92], [7.618, 2.947, 23.131], [3.526, 8.2, 23.562], [4.957, 4.703, 22.026], [7.638, 4.793, 17.465], [2.482, 8.324, 17.258], [1.123, 2.944, 21.563], [3.841, 2.952, 21.746], [2.607, 6.098, 14.305], [4.206, 0.431, 16.172], [7.559, 8.91, 18.819], [4.956, 8.204, 22.024], [4.958, 1.203, 22.025], [4.081, 9.658, 17.944], [1.082, 8.202, 23.522], [8.764, 4.697, 23.563], [4.121, 7.128, 17.012], [10.211, 8.201, 22.047], [10.381, 4.743, 20.019], [0.824, 2.284, 16.939], [6.174, 0.369, 17.145], [1.082, 1.202, 23.522], [8.768, 1.197, 23.564], [3.764, 3.62, 10.664], [9.096, 6.45, 21.753], [3.525, 4.702, 23.56], [4.963, 4.706, 19.978], [2.4, 3.783, 17.023], [8.218, 0.623, 13.666], [0.514, 7.675, 17.601], [3.084, 8.158, 11.783], [10.167, 3.911, 16.175], [6.566, 7.498, 14.593], [4.368, 1.188, 13.189], [0.045, 6.838, 15.792], [1.947, 7.511, 15.516], [2.382, 3.071, 19.119], [7.933, 6.095, 14.451], [7.756, 1.643, 17.274], [6.338, 3.186, 17.805], [8.039, 4.963, 12.596], [0.865, 4.864, 17.724], [7.706, 2.977, 19.887], [1.448, 0.818, 13.564], [3.09, 0.444, 14.476], [8.77, 2.424, 15.55], [5.885, 7.733, 16.47], [4.853, 9.098, 15.43], [1.077, 3.798, 13.008], [1.884, 10.295, 16.857], [6.638, 3.539, 12.648]]}, "structure_after_r2SCAN": {"cell_angstrom": [10.5, 10.5, 29.0], "elements": "Si Si Si O O Si O Si O O O O O Si O Si O Si O O O Si O O Si O O O O O Si Si Si O Si Si O Si O O O O Si O Si O O O O O Si Si O O O Si Si O O O Si O O Si O O O O O O O O Hf O O O Hf O O O O O O O O O O O Hf Hf O O O O Hf O Hf Hf Hf Hf Hf O O O O Hf O Hf O Hf Hf O O O O Hf O O Hf O Hf Hf Hf O O Hf Hf O Hf Hf O O O O Hf O O O O O O O O O Mg O O Mg Mg O Mg Mg O O Mg Mg O O O Mg Mg O O Mg O Mg O Mg", "tags": "100000100111101010100010000011111100110000011010001111111110111101101000122212212212222111111221112121211212122211211122211221112212212111221221111111111111111111111111", "positions_angstrom": [[5.281, 8.681, 13.916], [4.351, 6.326, 9.018], [2.448, 8.462, 8.169], [2.838, 4.144, 6.329], [7.627, 9.33, 5.471], [5.653, 1.527, 7.918], [2.645, 1.521, 9.682], [7.677, 0.293, 6.166], [6.146, 0.677, 6.599], [5.122, 0.766, 9.228], [9.601, 6.951, 11.782], [3.943, 6.363, 10.603], [4.058, 7.8, 13.282], [7.079, 5.138, 6.271], [7.65, 10.054, 11.24], [1.261, 4.443, 6.579], [5.176, 4.846, 12.595], [0.442, 7.311, 6.52], [5.8, 9.951, 12.993], [1.574, 8.473, 6.786], [0.241, 3.421, 5.778], [9.214, 2.897, 6.094], [9.433, 4.59, 10.358], [8.537, 1.519, 5.435], [8.112, 7.9, 6.101], [5.745, 7.101, 8.86], [7.882, 7.853, 7.722], [10.353, 6.924, 7.97], [2.548, 2.18, 12.295], [9.238, 0.921, 9.818], [0.158, 7.562, 9.446], [9.163, 9.985, 10.664], [8.66, 5.707, 11.318], [0.817, 6.206, 10.105], [7.291, 6.694, 8.711], [4.309, 4.074, 7.007], [6.214, 1.821, 12.16], [0.414, 1.04, 16.497], [3.362, 9.729, 8.517], [4.557, 2.524, 7.32], [8.149, 4.062, 5.71], [8.451, 0.153, 7.583], [8.473, 1.536, 8.452], [9.493, 8.669, 9.734], [3.676, 0.239, 9.733], [7.405, 5.312, 7.863], [1.507, 8.473, 9.498], [3.285, 7.091, 8.083], [7.002, 2.208, 8.522], [9.685, 7.836, 5.667], [6.991, 0.438, 12.447], [2.566, 2.697, 10.773], [7.742, 6.468, 10.218], [2.534, 5.237, 12.409], [10.133, 9.629, 11.978], [10.29, 8.101, 12.741], [9.338, 1.749, 14.16], [1.182, 3.577, 10.652], [9.538, 7.899, 14.137], [4.376, 4.826, 8.442], [3.948, 5.019, 11.644], [0.709, 5.268, 14.451], [3.289, 4.875, 15.099], [0.439, 4.677, 9.712], [0.984, 4.418, 8.198], [3.608, 10.046, 11.159], [5.223, 2.385, 14.653], [9.368, 2.627, 7.692], [1.388, 7.823, 12.705], [7.318, 6.586, 5.537], [1.026, 5.926, 5.941], [5.529, 4.662, 6.082], [5.724, 10.501, 18.83], [3.72, 6.844, 21.539], [6.207, 1.598, 23.298], [3.72, 10.344, 21.541], [0.572, 6.822, 18.973], [6.249, 6.845, 21.341], [1.002, 6.84, 21.362], [6.461, 6.909, 17.79], [6.206, 5.096, 23.295], [3.407, 1.591, 23.359], [6.583, 5.018, 15.392], [8.646, 8.592, 23.361], [0.961, 5.091, 23.318], [6.207, 8.601, 23.291], [8.976, 3.338, 21.547], [-0.005, 0.77, 14.911], [9.046, 10.475, 19.128], [7.364, 7.438, 19.623], [8.905, 5.93, 16.083], [4.023, 5.03, 17.501], [10.384, 2.435, 13.13], [6.248, 10.351, 21.337], [2.258, 6.842, 22.942], [9.554, 8.358, 19.725], [4.333, 6.722, 18.61], [4.944, 3.995, 15.789], [10.094, 1.589, 21.842], [0.315, 3.424, 18.918], [7.499, 10.343, 22.926], [5.291, 8.38, 19.655], [1.003, 10.343, 21.361], [2.463, 7.471, 18.894], [7.556, 1.312, 19.167], [2.258, 3.34, 22.941], [9.551, 0.59, 17.29], [10.091, 5.089, 21.844], [7.752, 5.52, 19.346], [7.499, 6.842, 22.928], [2.258, 10.342, 22.942], [8.976, 10.34, 21.545], [3.77, 2.6, 16.925], [8.869, 3.602, 17.902], [6.251, 3.341, 21.339], [4.236, 3.378, 18.853], [4.847, 1.633, 19.686], [10.17, 1.64, 19.713], [7.499, 3.339, 22.928], [3.406, 8.592, 23.358], [4.838, 5.094, 21.822], [7.524, 5.141, 17.312], [2.373, 8.711, 17.112], [1.004, 3.336, 21.359], [3.722, 3.343, 21.543], [2.424, 6.4, 14.151], [4.212, 0.794, 16.048], [7.446, 9.281, 18.606], [4.837, 8.596, 21.82], [4.839, 1.594, 21.822], [4.0, 10.078, 17.767], [0.962, 8.593, 23.319], [8.645, 5.089, 23.359], [4.073, 7.584, 16.871], [10.092, 8.592, 21.844], [10.284, 5.115, 19.817], [0.699, 2.652, 16.757], [6.129, 0.743, 16.985], [0.963, 1.593, 23.319], [8.649, 1.588, 23.36], [3.8, 3.722, 10.653], [8.976, 6.841, 21.549], [3.405, 5.093, 23.357], [4.851, 5.09, 19.788], [2.29, 4.199, 16.839], [8.21, 0.79, 13.492], [0.383, 8.118, 17.483], [3.013, 8.269, 11.656], [10.049, 4.259, 15.945], [6.484, 7.762, 14.497], [4.36, 1.375, 13.04], [-0.076, 7.177, 15.754], [1.83, 7.786, 15.429], [2.278, 3.494, 18.88], [7.852, 6.364, 14.332], [7.712, 1.989, 17.072], [6.219, 3.551, 17.665], [7.998, 5.067, 12.634], [0.757, 5.3, 17.511], [7.575, 3.337, 19.697], [1.438, 1.021, 13.454], [3.071, 0.724, 14.405], [8.691, 2.738, 15.253], [5.874, 8.183, 16.372], [4.841, 9.464, 15.269], [1.004, 4.013, 12.866], [1.709, 10.649, 16.799], [6.56, 3.618, 13.05]]}, "run_times": ["melt and quench of 2 cells with the learned potential PET-MAD, 64 runs (168 atoms): 2,048 to 5,435 s each on 4 vCPUs (AMD EPYC, Intel Xeon).", "r²SCAN relaxation, 128 runs (168 atoms): 111 to 1,016 s each on 16 vCPUs (AMD EPYC, Intel Xeon).", "HSE06 single point, 4 runs (168 atoms): 385 to 671 s each on 16 vCPUs (AMD EPYC, Intel Xeon)."]}